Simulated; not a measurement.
{"formula": "ZrTaNb", "space_group": "Imma", "property": "optical response and colour of a metal", "method": {"name": "r²SCAN", "program": "dft", "known_error": "In our tests on 21 metals, its reflectance near 633 nm missed the measured one by 4 percentage points in the median, but by 19 to 28 in copper, TiN and AuAl₂, and in an earlier test by 38 in VN."}, "notes": ["The spectrum is that of independent particles, without local fields or spin–orbit coupling. The free electrons' damping isn't calculated, but taken as 0.1 eV. The transitions between bands are smeared by 0.1 eV, and their lifetimes, which would smooth peaks and dips, are left out.", "A reflectance is a flat surface's at normal incidence, and the colour is that of its mirror reflection in daylight. They and ε are means over polarisations. The film is free-standing and has that mean ε, and the sunlight is AM1.5G. The sphere is far smaller than the wavelength, and a value for a range is a mean over photon energy. The dip is the lowest clear local minimum from 390 to 750 nm, and its place is only rough.", "The lowest plasmon is taken as the first energy at which ε₁ rises through zero with an ε₂ under 2, or under 5 if that zero is sharp. The strongest peak of energy loss can lie far higher. Over 8 eV ε₁ often grazes zero, so the plasmon can be many eV wide, and another zero could have counted. Its energy hasn't been tested against measurement."], "structure": {"cell": {"a": 5.371, "b": 5.695, "c": 7.913}, "sites": [["Zr", "4e", 0, 0.25, 0.6255], ["Ta", "4a", 0, 0, 0], ["Nb", "4c", 0.25, 0.25, 0.25]], "relaxed_in": "r²SCAN", "starting_structure": "a calculated one from the Alexandria database"}, "values": {"unscreened_plasma_energy_of_free_electrons_eV": 3.93, "least_unscreened_plasma_energy_over_polarisations_eV": 3.42, "polarisation_of_plasmon_and_onset": "along a", "lowest_plasmon_eV": 18.65, "interband_onset_eV": null, "reflectance_percent": {"450 nm": 65, "550 nm": 61, "633 nm": 57, "650 nm": 56}, "permittivity_at_633_nm": {"ε1": 5.8, "ε2": 30}, "dip_in_reflectance": {"wavelength_nm": 690, "reflectance_percent": 56}, "interband_ε2": {"0.5 eV": 106, "0.75 eV": 44, "1 eV": 37, "1.25 eV": 34, "1.5 eV": 29, "2 eV": 30, "3 eV": 20, "5 eV": 11}, "colour_CIELAB": {"L*": 82, "a*": -1, "b*": -3, "C*": 3}, "sunlight_absorbed_by_an_opaque_piece_percent": 36, "daylight_through_a_10_nm_film_percent": 13, "width_of_hyperbolic_range_eV": 0.0, "absorption_of_a_small_sphere_in_water_um2_per_um3": {"400 to 700 nm": 9.5, "700 to 1350 nm": 4.5}, "mean_interband_ε2_from_800_to_2500_nm": 43}, "ground_state": {"method": "r²SCAN", "program": "dft", "energy_above_hull_meV_per_atom": 70, "magnetic_order": "none"}, "notes_on_the_results": {"notes": ["The free electrons' plasma energy is 3.93 eV (4.4 along a, 4.0 along b and 3.4 along c). The plasmon is given for light polarised along a, where the crystal conducts best. That polarisation's ε₁ first rises through zero at 1.76 eV, but with an ε₂ of 28 that is too damped to count as a plasmon. The lowest zero that is sharp, or has little loss, is the plasmon at 18.65 eV.", "Up to 8 eV, the mean ε₂ of the transitions between bands has a local peak of 32 at 2.2 eV. For light polarised along a, the ε₂ of the transitions between bands is already over 1 at 0.3 eV, the lowest energy that is looked at, so no onset is given. A clear window, in which it stays under 1 just above the plasmon, is looked for only where the plasmon lies under 5 eV.", "The absorption of a small sphere of it in water has no strong, clear peak between 0.5 and 5 eV, but rises to 50 μm² per μm³ by 5 eV. The sphere's plasmon needs ε₁ near −3.5 and a small ε₂.", "From 1.53 eV to 1.75 eV, ε₁ is negative for one polarisation and positive for another, and that is the widest of several such stretches. But to count as hyperbolic it has to be larger in size than ε₂ in both, and no such range is 0.05 eV wide. Within that stretch it comes nearest at 1.67 eV, where ε is −2.1 + 29i along a, 1.2 + 25i along b and 2.0 + 26i along c."]}, "run_times": {"this_property": ["r²SCAN single point with independent-particle optics (6 atoms, 8×8×8 k-mesh, 106 bands, k·p interpolation between the k-points): 77 s on 4 vCPUs (Intel Xeon)."]}}